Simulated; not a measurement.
{"title": "The residual resistivity of Mo (bcc) with Hf on sites of Mo, 3.0 for each 100 of all its sites", "composition, at.%": {"Mo": 97.0, "Hf": 3.0}, "the perfect crystal": "Mo (bcc), Im-3m (229)", "series": ["The residual resistivity of Mo (bcc) with Hf on sites of Mo", "The residual resistivity of Mo (bcc) with defects, about 3 for each 100 of all the crystal's sites", "The residual resistivity of metals with Hf on sites of the host, about 3 for each 100 of all the crystal's sites"], "method": "The Kubo–Greenwood formula, summed by our own script on the levels and velocities of plane-wave PAW DFT in VASP 6.6.1, in r²SCAN, PBEsol and LDA, all on structures that PBEsol relaxed at 400 eV on 2×2×2 k-points. Each method has one self-consistent run on each cell, on 8 other inequivalent k-points, at 400 eV, with a Gaussian smearing of 0.1 eV and the PBE PAW datasets Mo and Hf_pv. The runs have no spin, and no moments were tried. A periodic cell conducts perfectly by itself, so each one's conductivity, as a mean over directions, was summed with an added scattering rate η of 0.1 to 0.5 eV (a Lorentzian's half width), and fitted to 1/(ρ + aη) + cη. The result is the cells' mean ρ, and the extrapolation is our own. The atoms are at rest, so it leaves out phonons, as well as grain boundaries, surfaces, spin–orbit coupling and localisation beyond the cell.", "structures found by": "Three supercells of different shapes each had 200 Mo sites. In each, 6 random Mo atoms were replaced by Hf. Each cell was shaken and relaxed on the learned potential PET-MAD, and PBEsol then relaxed its atoms and its cell. The disorder is frozen in, and wasn't annealed. We didn't calculate whether the crystal would hold so much, or would hold it in this form, so a real film may instead have other defects, clusters or a second phase.", "our tests": "We compared about 680 of our results with about 3 defects for each 100 sites, in PBEsol, with the dilute limit by another method and program, which they needn't match exactly. In hosts with ample carriers, about 530 defects with no spin gave a median of 0.99 times that limit, with four fifths between 0.78 and 1.22 times, and all between 0.3 and 2.5. Another 70 weak scatterers, whose limit is under 5 µΩ·cm, gave 0.8 to 2.3 times, and 34 that were run with spin 0.2 to 1.9. In semimetals and other hosts with few carriers, 46 gave 0.1 to 3.3 times. That leaves out the cases that we call unresolved and ten whose guests lay in another place, and no larger amount was compared. The functionals share these errors, so their spread is no bound on them.", "lab check": "This method narrowly passed its lab check on crystals. r²SCAN (or PBEsol, for three with moments) was off by a factor of 1.32 on average, where our limit for passing is 1.35, against the measured residual resistivities of 21 crystals with 2 to 26% of vacancies or solutes. It gave 0.6 to 1.3 times the measured value, but 3.5 times for one nitride whose perfect crystal is unstable. It put in the right order all ten pairs that differ only in amount, and whose measured values differ by over 20%. None had interstitials or exchanged atoms, and none was of NiAl, TiN, Ru, Mo, Rh or Ir.", "results": {"r²SCAN": {"the residual resistivity, in µΩ·cm": 4.3, "the same from each cell alone, µΩ·cm": [4.8, 3.8, 4.3], "the same from η of 0.2 to 0.6 eV, µΩ·cm": 5.0, "the same for the perfect crystal, which should give zero, µΩ·cm": 0.1, "states at the Fermi level, per eV and atom": 0.48, "the perfect crystal's states there": 0.52}, "PBEsol": {"the residual resistivity, in µΩ·cm": 4.0, "the same from each cell alone, µΩ·cm": [4.5, 3.6, 3.9], "the same from η of 0.2 to 0.6 eV, µΩ·cm": 4.6, "the same for the perfect crystal, which should give zero, µΩ·cm": 0.1, "states at the Fermi level, per eV and atom": 0.52, "the perfect crystal's states there": 0.57}, "LDA": {"the residual resistivity, in µΩ·cm": 3.8, "the same from each cell alone, µΩ·cm": [4.2, 3.4, 3.8], "the same from η of 0.2 to 0.6 eV, µΩ·cm": 4.4, "the same for the perfect crystal, which should give zero, µΩ·cm": 0.1, "states at the Fermi level, per eV and atom": 0.53, "the perfect crystal's states there": 0.57}}, "the methods' range, as % of their mean": 12, "the resistivity over the number of defects for each 100 of all the sites, µΩ·cm": {"r²SCAN": 1.4, "PBEsol": 1.3, "LDA": 1.3}, "each element's rough share of the states at the Fermi level within the atoms' spheres, in r²SCAN, %": {"Mo": 98, "Hf": 2}, "the relaxed cells, in PBEsol": {"density, g/cm³": 10.7, "the perfect crystal's density, g/cm³": 10.5, "swelling over the perfect crystal with as many sites, % by volume (unsure by 0.5 points or more)": 0.8, "the largest principal strain of any cell against the perfect crystal, at equal volumes, % (unsure by up to 2 points)": 0.1, "rms move of the atoms from their sites, Å": 0.03, "shortest and typical distance from an atom of the first element to the nearest of the second, Å": {"Hf–Hf": [2.81, 5.33], "Hf–Mo": [2.71, 2.74], "Mo–Mo": [2.61, 2.69]}}, "the first cell": {"vectors, Å": [[-3.123, -6.258, -12.515], [3.134, -12.509, 6.252], [-14.104, -1.557, 4.702]], "atoms, Å": [["Mo", -9.42, -18.74, -3.11], ["Mo", -7.82, -17.18, -4.7], ["Mo", -6.26, -15.64, -6.25], ["Mo", -6.23, -18.72, -3.1], ["Mo", -4.68, -17.19, -4.7], ["Mo", -3.13, -15.64, -6.26], ["Mo", -1.56, -14.08, -7.82], ["Mo", -1.55, -17.2, -4.7], ["Mo", -14.1, -14.07, -4.67], ["Mo", -12.53, -12.51, -6.23], ["Mo", -14.1, -17.2, -1.56], ["Mo", -12.54, -15.64, -3.13], ["Mo", -10.97, -14.08, -4.7], ["Mo", -9.42, -12.53, -6.29], ["Mo", -7.82, -10.94, -7.84], ["Mo", -6.24, -9.38, -9.39], ["Mo", -4.68, -7.82, -10.95], ["Mo", -12.53, -18.77, 0.0], ["Mo", -10.99, -17.22, -1.59], ["Mo", -9.4, -15.63, -3.14], ["Mo", -7.82, -14.08, -4.7], ["Mo", -6.23, -12.54, -6.28], ["Mo", -4.69, -10.95, -7.83], ["Mo", -3.12, -9.39, -9.38], ["Mo", -7.8, -17.21, -1.59], ["Mo", -6.25, -15.63, -3.14], ["Mo", -4.68, -14.08, -4.7], ["Mo", -3.11, -12.51, -6.26], ["Mo", -1.56, -10.95, -7.82], ["Mo", -4.68, -17.2, -1.57], ["Mo", -3.13, -15.63, -3.13], ["Mo", -1.56, -14.07, -4.69], ["Mo", 0.0, -15.64, -3.13], ["Mo", -15.67, -9.38, -6.23], ["Mo", -14.13, -7.8, -7.78], ["Mo", -14.1, -10.94, -4.66], ["Mo", -12.54, -9.39, -6.23], ["Mo", -10.93, -7.81, -7.78], ["Mo", -14.1, -14.07, -1.56], ["Mo", -12.54, -12.51, -3.11], ["Mo", -10.97, -10.95, -4.67], ["Mo", -9.42, -9.36, -6.27], ["Mo", -7.81, -7.81, -7.82], ["Mo", -6.25, -6.25, -9.38], ["Mo", -12.55, -15.64, 0.01], ["Mo", -10.98, -14.04, -1.59], ["Mo", -9.42, -12.53, -3.11], ["Mo", -6.23, -9.35, -6.29], ["Mo", -4.69, -7.82, -7.82], ["Mo", -3.12, -6.26, -9.39], ["Mo", -10.99, -17.23, 1.59], ["Mo", -7.8, -14.05, -1.58], ["Mo", -6.23, -12.53, -3.11], ["Mo", -4.68, -10.94, -4.7], ["Mo", -3.12, -9.39, -6.26], ["Mo", -1.56, -7.82, -7.81], ["Mo", -7.8, -17.23, 1.59], ["Mo", -6.25, -15.64, -0.01], ["Mo", -4.68, -14.08, -1.58], ["Mo", -3.12, -12.51, -3.14], ["Mo", -1.56, -10.95, -4.7], ["Mo", -3.12, -15.64, 0.0], ["Mo", -1.56, -14.07, -1.57], ["Mo", 0.0, -12.51, -3.13], ["Mo", 0.01, -15.64, 0.0], ["Mo", -14.1, -7.83, -4.68], ["Mo", -12.53, -6.26, -6.24], ["Mo", -14.1, -10.95, -1.55], ["Mo", -12.54, -9.39, -3.12], ["Mo", -10.97, -7.82, -4.68], ["Mo", -9.39, -6.25, -6.25], ["Mo", -12.54, -12.5, 0.01], ["Mo", -10.97, -10.93, -1.55], ["Mo", -9.42, -9.35, -3.09], ["Mo", -7.82, -7.81, -4.69], ["Mo", -6.26, -6.25, -6.26], ["Mo", -4.69, -4.69, -7.82], ["Mo", -12.54, -15.63, 3.14], ["Mo", -10.99, -14.05, 1.59], ["Mo", -9.41, -12.49, 0.01], ["Mo", -7.83, -10.94, -1.56], ["Mo", -6.23, -9.36, -3.11], ["Mo", -4.68, -7.81, -4.7], ["Mo", -3.13, -6.26, -6.26], ["Mo", -9.4, -15.63, 3.14], ["Mo", -7.81, -14.05, 1.59], ["Mo", -6.29, -12.53, -0.02], ["Mo", -4.69, -10.95, -1.57], ["Mo", -3.12, -9.38, -3.14], ["Mo", -1.56, -7.82, -4.69], ["Mo", -6.26, -15.64, 3.12], ["Mo", -4.68, -14.08, 1.55], ["Mo", -3.1, -12.53, -0.03], ["Mo", -1.55, -10.95, -1.58], ["Mo", 0.01, -9.39, -3.13], ["Mo", -1.55, -14.08, 1.56], ["Mo", 0.01, -12.51, -0.01], ["Mo", 1.57, -14.08, 1.56], ["Mo", -15.67, -6.25, -3.13], ["Mo", -14.1, -7.82, -1.57], ["Mo", -12.54, -6.26, -3.11], ["Mo", -12.54, -9.38, 0.0], ["Mo", -10.96, -7.81, -1.56], ["Mo", -9.4, -6.24, -3.13], ["Mo", -7.82, -4.69, -4.7], ["Mo", -12.53, -12.51, 3.13], ["Mo", -10.97, -10.94, 1.57], ["Mo", -9.41, -9.38, 0.01], ["Mo", -7.82, -7.81, -1.55], ["Mo", -6.27, -6.25, -3.13], ["Mo", -4.69, -4.69, -4.69], ["Mo", -10.96, -14.07, 4.7], ["Mo", -9.41, -12.5, 3.14], ["Mo", -7.84, -10.94, 1.57], ["Mo", -6.3, -9.35, -0.02], ["Mo", -4.7, -7.81, -1.58], ["Mo", -3.14, -6.26, -3.13], ["Mo", -1.57, -4.69, -4.7], ["Mo", -9.42, -15.63, 6.25], ["Mo", -7.83, -14.07, 4.69], ["Mo", -6.29, -12.54, 3.14], ["Mo", -3.11, -9.35, -0.03], ["Mo", -1.57, -7.83, -1.56], ["Mo", -4.69, -14.07, 4.67], ["Mo", -3.11, -12.54, 3.14], ["Mo", -1.55, -10.94, 1.56], ["Mo", 0.01, -9.39, 0.0], ["Mo", -1.56, -14.06, 4.67], ["Mo", 0.01, -12.51, 3.12], ["Mo", -12.53, -12.51, 6.26], ["Mo", -14.1, -4.69, -1.56], ["Mo", -14.12, -7.84, 1.54], ["Mo", -12.53, -6.25, 0.0], ["Mo", -10.96, -4.68, -1.57], ["Mo", -12.54, -9.39, 3.13], ["Mo", -10.94, -7.85, 1.54], ["Mo", -9.4, -6.27, -0.01], ["Mo", -7.83, -4.7, -1.58], ["Mo", -6.26, -3.13, -3.14], ["Mo", -10.97, -10.95, 4.7], ["Mo", -9.41, -9.39, 3.13], ["Mo", -7.83, -7.82, 1.57], ["Mo", -6.27, -6.25, 0.0], ["Mo", -4.71, -4.68, -1.56], ["Mo", -3.14, -3.13, -3.13], ["Mo", -10.98, -14.06, 7.83], ["Mo", -9.41, -12.5, 6.27], ["Mo", -7.84, -10.95, 4.7], ["Mo", -6.29, -9.36, 3.16], ["Mo", -4.69, -7.81, 1.56], ["Mo", -3.14, -6.24, 0.0], ["Mo", -1.58, -4.7, -1.57], ["Mo", -7.87, -14.04, 7.8], ["Mo", -6.29, -12.47, 6.23], ["Mo", -4.69, -10.93, 4.7], ["Mo", -3.11, -9.35, 3.15], ["Mo", -1.56, -7.81, 1.56], ["Mo", -0.02, -6.28, 0.03], ["Mo", -3.1, -12.47, 6.23], ["Mo", -1.56, -10.94, 4.7], ["Mo", 0.01, -9.38, 3.12], ["Mo", 0.01, -12.51, 6.25], ["Mo", 1.57, -10.94, 4.69], ["Mo", -14.14, -4.66, 1.55], ["Mo", -10.98, -4.7, 1.52], ["Mo", -9.43, -3.15, -0.03], ["Mo", -12.54, -9.38, 6.27], ["Mo", -10.94, -7.85, 4.73], ["Mo", -9.39, -6.27, 3.13], ["Mo", -7.8, -4.72, 1.54], ["Mo", -6.23, -3.14, -0.04], ["Mo", -10.96, -10.94, 7.83], ["Mo", -9.41, -9.38, 6.26], ["Mo", -7.82, -7.83, 4.7], ["Mo", -6.26, -6.26, 3.12], ["Mo", -4.68, -4.69, 1.56], ["Mo", -3.13, -3.12, 0.0], ["Mo", -1.58, -1.56, -1.56], ["Mo", -9.42, -12.49, 9.4], ["Mo", -7.84, -10.93, 7.82], ["Mo", -6.27, -9.37, 6.26], ["Mo", -4.7, -7.81, 4.69], ["Mo", -3.13, -6.24, 3.12], ["Mo", -1.57, -4.69, 1.57], ["Mo", -0.03, -3.1, 0.03], ["Mo", -1.57, -7.82, 4.69], ["Mo", 0.0, -6.26, 3.14], ["Mo", -12.56, -3.11, 3.14], ["Mo", -12.54, -6.25, 6.28], ["Mo", -10.98, -4.69, 4.77], ["Mo", -7.81, -4.72, 4.73], ["Mo", -6.23, -3.15, 3.15], ["Mo", -4.67, -1.56, 1.56], ["Mo", 0.0, -18.76, -6.26], ["Hf", -7.83, -10.94, -4.7], ["Hf", -9.4, -15.63, 0.0], ["Hf", -4.7, -10.94, 1.56], ["Hf", -12.54, -6.26, 3.14], ["Hf", -9.43, -3.15, 3.17], ["Hf", -7.8, -1.53, 1.54]]}, "run_times": ["relaxations with the learned potential PET-MAD, and not DFT, 4 runs (200 atoms): 19 to 41 s each on 4 vCPUs (AMD EPYC).", "PBEsol relaxation, in VASP, 8 runs (200 atoms): 436 to 1,997 s each on 32 vCPUs (AMD EPYC, Intel Xeon).", "r²SCAN single point with optical matrix elements, in VASP, 6 runs (200 atoms): 2,181 to 3,613 s each on 32 vCPUs (AMD EPYC).", "PBEsol single point with optical matrix elements, in VASP, 6 runs (200 atoms): 1,168 to 3,742 s each on 32 vCPUs (AMD EPYC).", "LDA single point with optical matrix elements, in VASP, 6 runs (200 atoms): 1,130 to 3,521 s each on 32 vCPUs (AMD EPYC)."]}